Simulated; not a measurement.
{"formula": "Ca2Pb3SnTe6", "space_group": "C2/m", "property": "relaxed structure and formation energy", "method": {"name": "r²SCAN+rVV10", "program": "dft"}, "notes": ["A learned potential took the relaxation's first steps, and DFT finished it. No distortion of lower symmetry was looked for, except any that an order of spins or orbitals brings, so the crystal may be unstable against one.", "The values with spin–orbit coupling rest on a further run, with no atom moved. All the others leave it out. In our tests on four compounds of Pb, formation energies lay 0.12 eV per atom below measured enthalpies on average without the coupling, and 0.03 below with it.", "The hull is built from a list of measured and predicted phases of these elements, in the same method. Most of those were relaxed by a learned potential and then loosely by DFT, which in a few left the potential's cell as it was.", "Without spin–orbit coupling, which lowers free atoms of Tl, Pb, Bi and Po, the cohesive energy is too high.", "A label such as Pb1 counts that element's sites, in the structure's order.", "The formation energy is relative to fcc Ca, fcc Pb, grey Sn and trigonal Te.", "Our list of phases has no other structure of this formula, so none was compared.", "Its two gaps alone don't show whether spin–orbit coupling has inverted the bands.", "Without spin–orbit coupling, the gap in r²SCAN+rVV10 of a compound of Pb, Bi or Po can be far wider than the real one, as it is in PbTe and Bi₂Te₃.", "With spin–orbit coupling a gap in r²SCAN+rVV10 is usually too narrow, unless the bands are inverted, so it needn't be nearer the real one than the gap without."], "values": {"formation_energy_eV_per_atom": -0.915, "energy_above_hull_meV_per_atom": 19, "cohesive_energy_eV_per_atom": 3.6, "band_gap_eV": 1.04, "gap_is_direct": true, "least_direct_gap_eV": 1.04, "density_g_per_cm3": 6.61, "volume_Å3_per_atom": 33.22, "magnetic_order": "none", "formation_energy_with_spin_orbit_eV_per_atom": -0.861, "band_gap_with_spin_orbit_eV": 0.64, "least_direct_gap_with_spin_orbit_eV": 0.68, "dimensions_of_bonding": 3, "is_polar": false, "nearest_neighbours_Å": {"Sn–Te": 3.17, "Ca–Te": 3.18, "Pb–Te": 3.25}, "neighbours": {"Ca": "6 Te at 3.18 Å [CaTe₆ octahedron]", "Pb1 and Pb2": "6 Te at 3.25 to 3.26 Å [PbTe₆ octahedron]", "Sn": "6 Te (2 at 3.17 and 4 at 3.18 Å) [SnTe₆ octahedron]", "Te1": "1 Sn at 3.17 Å, 2 Ca at 3.18 Å and 3 Pb at 3.25 Å", "Te2": "3 Ca at 3.18 Å and 3 Pb at 3.25 Å", "Te3": "2 Sn at 3.18 Å, 1 Ca at 3.18 Å and 3 Pb (2 at 3.25 and 1 at 3.26 Å)"}, "lowest_mixture_of_other_formulas": [{"formula": "PbTe", "space_group": "Fm-3m", "share_of_atoms": 0.5, "formation_energy_eV_per_atom": -0.489, "structure_is_from": "the Materials Project"}, {"formula": "CaTe", "space_group": "Fm-3m", "share_of_atoms": 0.333, "formation_energy_eV_per_atom": -1.927, "structure_is_from": "the Materials Project"}, {"formula": "SnTe", "space_group": "Fm-3m", "share_of_atoms": 0.167, "formation_energy_eV_per_atom": -0.283, "structure_is_from": "the Materials Project"}], "energy_above_that_mixture_meV_per_atom": 19}, "structure": {"cell": {"a": 19.834, "b": 4.537, "c": 9.111, "beta": 103.45}, "sites": [["Ca", "4i", 0.333, 0, 0.1656], ["Pb", "2a", 0, 0, 0], ["Pb", "4i", 0.333, 0, 0.6658], ["Sn", "2c", 0, 0, 0.5], ["Te", "4i", 0.1645, 0, 0.5885], ["Te", "4i", 0.1683, 0, 0.0796], ["Te", "4i", 0.498, 0, 0.2545]], "relaxed_in": "r²SCAN+rVV10", "before_relaxation": {"source": "a calculated one from the Alexandria database", "space_group": "C2/m", "cell": {"a": 20.012, "b": 4.579, "c": 9.195, "beta": 103.4}, "sites": [["Ca", "4i", 0.3331, 0, 0.1665], ["Pb", "2a", 0, 0, 0], ["Pb", "4i", 0.3328, 0, 0.667], ["Sn", "2c", 0, 0, 0.5], ["Te", "4i", 0.1645, 0, 0.588], ["Te", "4i", 0.1684, 0, 0.0784], ["Te", "4i", 0.4979, 0, 0.2546]]}}, "notes_on_the_results": {"notes": ["Through its 6 Te, Ca shares edges with 4 Ca, 6 Pb and 2 Sn, and corners with 6 Pb. Through its 6 Te, Pb1 shares edges with 4 Ca, 6 Pb and 2 Sn, and corners with 2 Ca and 4 Sn. Through its 6 Te, Pb2 shares edges with 4 Ca, 6 Pb and 2 Sn, and corners with 5 Ca and 1 Sn. Through its 6 Te, Sn shares edges with 4 Ca, 6 Pb and 2 Sn, and corners with 6 Pb.", "No moments survive from a start with parallel spins.", "The band gap is direct, at the zone-boundary point k = (1, 0, 0). Here k is in the reciprocal axes of the conventional cell."], "on_the_method": {"known_error": "On compounds with a large volume per atom in our tests, it missed measured formation enthalpies by 0.06 eV per atom and volumes by 1.7% on average. Its competing phases and elements may have used any of our builds. Put on one zero, their energies agreed within 0.13 meV per atom in nine of ten, but about one magnetic run in fifty ended in another state."}}, "run_times": {"relaxation_and_ground_state": ["The learned potential PET-MAD, first guess at the structure, which DFT may not use (12 atoms): 13 s on 4 vCPUs (AMD EPYC).", "r²SCAN+rVV10 single point, 2 runs (12 atoms): 12 s (25 k-points) and 25 s (24 k-points, spin-polarised) on 4 vCPUs (Intel Xeon).", "r²SCAN+rVV10 single point (12 atoms, 96 k-points): 12 s on 16 vCPUs (Intel Xeon).", "r²SCAN+rVV10 relaxation, 2 runs (12 atoms): 13 s (24 k-points, 5 steps) and 25 s (96 k-points, 4 steps) on 16 vCPUs (Intel Xeon).", "r²SCAN+rVV10 single point with band energies, 2 runs (12 atoms, 24 k-points): 15 s (bands at 74 k-points) and 22 s (bands at 46 k-points) on 16 vCPUs (Intel Xeon).", "r²SCAN+rVV10 single point with band energies (12 atoms, 24 k-points, bands at 15 k-points): 19 s on 4 vCPUs (Intel Xeon).", "r²SCAN+rVV10+SOC single point with band energies, 2 runs (12 atoms, 25 k-points): 38 s (with a search for the band edges over many further k-points) and 43 s (bands at 10 k-points) on 16 vCPUs (Intel Xeon).", "Together these used 49 vCPU-minutes."]}}